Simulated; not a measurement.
{"formula": "Y2(CN2)3", "space_group": "C2/m", "property": "dielectric response", "method": {"name": "r²SCAN perturbation theory, at 0 K", "program": "dft", "known_error": "In our tests against measurements, in r²SCAN, electronic permittivities of main-group and closed-shell compounds were typically 4% too high (65 crystals), and static ones under 20 were 4% off (85, mostly measured at room temperature)."}, "notes": ["The indices and the reflectance, at normal incidence, hold well below the gap and above the vibrations, and the polarisability is by Clausius and Mossotti's relation. A single permittivity is a mean over directions, and the single index and the reflectance follow from the mean electronic permittivity. The principal indices are listed lowest first, and the birefringence is their spread.", "Tensors have x along a and y in the plane of a and b, and a Born tensor is that of the atom at its site's listed position, with a row for each direction of the field. An element's sites are numbered in the structure's order.", "The listed frequencies are harmonic, at Γ and transverse, with each degenerate set given once. Stability away from Γ wasn't calculated.", "The remaining notes are on the crystal's structure and ground state.", "The gap in r²SCAN is typically 20 to 30% too narrow, by our tests."], "structure": {"cell": {"a": 14.299, "b": 3.779, "c": 5.219, "beta": 95.94}, "sites": [["Y", "4i", 0.1342, 0, 0.5704], ["C", "2a", 0, 0, 0], ["C", "4i", 0.3284, 0, 0.9057], ["N", "4i", 0.0119, 0, 0.2354], ["N", "4i", 0.31, 0, 0.6682], ["N", "4i", 0.3434, 0, 0.1376]], "relaxed_in": "r²SCAN", "starting_structure": "a calculated one from the Materials Cloud three-dimensional crystals database, as copied in the data set Massive Atomic Diversity"}, "values": {"static_permittivity": 10.7, "electronic_permittivity": 4.21, "ionic_permittivity": 6.46, "refractive_index": 2.05, "principal_refractive_indices": [1.783, 1.84, 2.461], "birefringence": 0.678, "reflectance_below_the_gap": 0.119, "electronic_polarisability_Å3_per_formula_unit": 17.3, "static_permittivity_tensor": [[8.26, 0, 0.21], [0, 7.9, 0], [0.21, 0, 15.9]], "electronic_permittivity_tensor": [[3.4, 0, 0.19], [0, 3.18, 0], [0.19, 0, 6.04]], "born_charges_e": [{"site": "Y", "mean": 4.17, "tensor": [[3.73, 0, 0.22], [0, 3.57, 0], [0.09, 0, 5.19]]}, {"site": "C1", "mean": 1.8, "tensor": [[0.03, 0, -0.03], [0, 0.31, 0], [0.17, 0, 5.06]]}, {"site": "C2", "mean": 1.67, "tensor": [[0.32, 0, 0.41], [0, 0.02, 0], [0.4, 0, 4.67]]}, {"site": "N1", "mean": -2.33, "tensor": [[-1.74, 0, -0.16], [0, -0.77, 0], [-0.26, 0, -4.49]]}, {"site": "N2", "mean": -2.36, "tensor": [[-1.55, 0, -0.19], [0, -1.52, 0], [-0.18, 0, -4.0]]}, {"site": "N3", "mean": -2.05, "tensor": [[-0.78, 0, -0.26], [0, -1.45, 0], [-0.13, 0, -3.91]]}], "infrared_active_frequencies_cm-1": [180, 192, 220, 258, 279, 316, 319, 380, 626, 635, 677, 718, 1327, 2039, 2103], "permittivity_that_each_adds": [0.49, 0.31, 0.99, 1.0, 2.74, 0.35, 0.0, 0.06, 0.03, 0.09, 0.05, 0.02, 0.01, 0.01, 0.3], "other_optical_frequencies_cm-1": [110, 123, 188, 208, 242, 267, 288, 308, 329, 360, 662, 687, 1336, 1357, 2074], "highest_polar_longitudinal_frequency_cm-1": 2262}, "ground_state": {"method": "r²SCAN", "program": "dft", "energy_above_hull_meV_per_atom": 0, "magnetic_order": "none"}, "notes_on_the_results": {"notes": ["Of the 6.46 that the ions add to the mean permittivity, 2.74 comes from the vibration at 279 cm⁻¹ (kinetic energy 46% N, 38% Y and 15% C), 1.00 from that at 258 cm⁻¹ (49% N, 28% C and 23% Y) and 0.99 from that at 220 cm⁻¹ (54% N, 27% Y and 19% C). The lowest vibration that adds 0.1 or more is at 180 cm⁻¹ (57% N, 26% C and 17% Y), and adds 0.49. The polar vibrations' mean frequency, weighted by what each adds and taken over inverse squares, is 256 cm⁻¹.", "The lowest optical vibration's kinetic energy is 85% Y and 11% N, and the highest one's 72% C and 28% N.", "The structure's symmetry forbids piezoelectricity."]}, "run_times": {"this_property": ["r²SCAN DFPT Γ-point phonons, permittivity and Born charges with their ground state (11 atoms, 135 k-points, 240-point k-mesh for the field's response in a reduced basis): 4.7 min on 16 vCPUs (Intel Xeon)."]}}